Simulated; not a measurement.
{"material": "amorphous Be₀.₇Sr₀.₃O₁ on GaN", "family": "amorphous insulators on GaN and silicon carbide", "design": {"channel": "GaN", "host": "Be", "guest": "Sr", "share": 0.3, "nitrogen": 0}, "what": "one periodic stack of amorphous Be₀.₇Sr₀.₃O₁ and GaN(0001), with two interfaces", "formula": "Be49Ga120Sr21H18N120O79", "method": "Quenched from the melt with the learned potential PET-MAD, and partly relaxed in r²SCAN with the channel's inner planes held. The barriers use this stack's line-up, HSE06 edges for the channel, and dielectric-dependent PBE0 edges for the vibrating glass. The channel is two mirrored halves, whose backs are capped with hydrogen and face each other across a gap.", "check_against_measurements": {"summary": "Barriers for holes were compared with 18 photoemission values from three groups, mostly of simple oxides on GaN. A change of insulator within one group's values was 0.63 eV off, against 1.03 eV for predicting no change, but among the metal oxides alone it was hardly better than predicting no change. Barriers for electrons failed the same check (1.6 eV off, no better than no change), and oxynitrides, the interface's own dipole and the other properties are unchecked.", "properties": {"barrier for holes": {"bar": "missed, with an error in a change of 0.63 eV, where 0.5 was allowed and predicting no change gives 1.03", "least_change_taken_as_resolved": "0.65 eV"}}, "failed": {"barrier for electrons": "an error in a change of 1.63 eV, against a bar of 0.50 and 1.60 for predicting no change"}}, "known_limit": "Against 12 measured cases on GaN and SiC, ten of this method's conduction edges were within about 0.8 eV, as often high as low. MgO's was about 3 eV too low, and that of an oxide of Al and Ti 1.5 eV too high. So a change in the barrier for electrons between insulators was no better than predicting none.", "caveats": ["By our own rule, a cell is partly crystallised if its cations' strongest Bragg peak is over half a perfect crystal's. Glassy ones have 0.15 to 0.4 of it, and some lie between.", "The hybrid's gaps of these glasses can miss those of real films by about 2 eV either way. Silica's is 9.9 eV against a measured 8.9 (Afanas'ev and Stesmans, 2000), and MgO's barriers on GaN are 2.3 eV for holes and 0.1 for electrons, against a measured 1.2 and 2.8 (Supardan and colleagues, 2019)."], "quench_ps": 14.4, "partly_crystallised": false, "strongest_bragg_peak_of_the_cations": 0.106, "barriers_ev": {"electrons": 2.328, "holes": 1.096}, "r2scan_gap_at_one_k_point_ev": 1.695, "largest_force_left_ev_angstrom": 0.086, "structure_from_learned_potential": {"lattice_angstrom": [[9.567, 5.524, 0.0], [-9.567, 5.524, 0.0], [0.0, 0.0, 46.833]], "sites_fractional": [["Ga", 0.998, 0.4941, 0.6003], ["Ga", 0.1666, 0.8322, 0.5995], ["Ga", 0.9897, 0.9932, 0.6014], ["Ga", 0.1599, 0.3274, 0.5983], ["Ga", 0.3374, 0.6636, 0.5988], ["Ga", 0.33, 0.161, 0.5995], ["Ga", 0.4942, 0.4897, 0.5989], ["Ga", 0.6639, 0.8322, 0.5984], ["Ga", 0.5023, 0.0017, 0.596], ["Ga", 0.6691, 0.3295, 0.5992], ["Ga", 0.8252, 0.6539, 0.5993], ["Ga", 0.8309, 0.1642, 0.5965], ["N", 0.1673, 0.6639, 0.5876], ["N", 0.3307, 0.9974, 0.585], ["N", 0.1609, 0.1593, 0.5869], ["N", 0.3293, 0.4935, 0.5848], ["N", 0.4974, 0.8307, 0.5847], ["N", 0.4992, 0.3263, 0.5861], ["N", 0.66, 0.6607, 0.5863], ["N", 0.8301, 0.9959, 0.5846], ["N", 0.6681, 0.1676, 0.5829], ["N", 0.8348, 0.4948, 0.5846], ["N", 0.9951, 0.8279, 0.5873], ["N", 0.9992, 0.3315, 0.5844], ["Ga", 0.1665, 0.666, 0.5444], ["Ga", 0.3328, 0.9999, 0.5434], ["Ga", 0.1655, 0.1654, 0.5443], ["Ga", 0.3328, 0.4991, 0.5434], ["Ga", 0.4998, 0.8328, 0.5431], ["Ga", 0.5004, 0.3322, 0.5439], ["Ga", 0.6658, 0.6657, 0.544], ["Ga", 0.8334, 0.9995, 0.5433], ["Ga", 0.6674, 0.1678, 0.5424], ["Ga", 0.8337, 0.499, 0.5436], ["Ga", 0.9991, 0.8328, 0.5446], ["Ga", 0.0001, 0.3338, 0.5432], ["N", 0.0, 0.5, 0.53], ["N", 0.1667, 0.8333, 0.53], ["N", 0.0, 0.0, 0.53], ["N", 0.1667, 0.3333, 0.53], ["N", 0.3333, 0.6667, 0.53], ["N", 0.3333, 0.1667, 0.53], ["N", 0.5, 0.5, 0.53], ["N", 0.6667, 0.8333, 0.53], ["N", 0.5, 0.0, 0.53], ["N", 0.6667, 0.3333, 0.53], ["N", 0.8333, 0.6667, 0.53], ["N", 0.8333, 0.1667, 0.53], ["Ga", 0.0, 0.5, 0.4882], ["Ga", 0.1667, 0.8333, 0.4882], ["Ga", 0.0, 0.0, 0.4882], ["Ga", 0.1667, 0.3333, 0.4882], ["Ga", 0.3333, 0.6667, 0.4882], ["Ga", 0.3333, 0.1667, 0.4882], ["Ga", 0.5, 0.5, 0.4882], ["Ga", 0.6667, 0.8333, 0.4882], ["Ga", 0.5, 0.0, 0.4882], ["Ga", 0.6667, 0.3333, 0.4882], ["Ga", 0.8333, 0.6667, 0.4882], ["Ga", 0.8333, 0.1667, 0.4882], ["N", 0.1667, 0.6667, 0.4745], ["N", 0.3333, 1.0, 0.4745], ["N", 0.1667, 0.1667, 0.4745], ["N", 0.3333, 0.5, 0.4745], ["N", 0.5, 0.8333, 0.4745], ["N", 0.5, 0.3333, 0.4745], ["N", 0.6667, 0.6667, 0.4745], ["N", 0.8333, 1.0, 0.4745], ["N", 0.6667, 0.1667, 0.4745], ["N", 0.8333, 0.5, 0.4745], ["N", 0.0, 0.8333, 0.4745], ["N", 1.0, 0.3333, 0.4745], ["Ga", 0.1667, 0.6667, 0.4327], ["Ga", 0.3333, 1.0, 0.4327], ["Ga", 0.1667, 0.1667, 0.4327], ["Ga", 0.3333, 0.5, 0.4327], ["Ga", 0.5, 0.8333, 0.4327], ["Ga", 0.5, 0.3333, 0.4327], ["Ga", 0.6667, 0.6667, 0.4327], ["Ga", 0.8333, 1.0, 0.4327], ["Ga", 0.6667, 0.1667, 0.4327], ["Ga", 0.8333, 0.5, 0.4327], ["Ga", 0.0, 0.8333, 0.4327], ["Ga", 1.0, 0.3333, 0.4327], ["N", 0.0, 0.5, 0.4191], ["N", 0.1667, 0.8333, 0.4191], ["N", 0.0, 0.0, 0.4191], ["N", 0.1667, 0.3333, 0.4191], ["N", 0.3333, 0.6667, 0.4191], ["N", 0.3333, 0.1667, 0.4191], ["N", 0.5, 0.5, 0.4191], ["N", 0.6667, 0.8333, 0.4191], ["N", 0.5, 0.0, 0.4191], ["N", 0.6667, 0.3333, 0.4191], ["N", 0.8333, 0.6667, 0.4191], ["N", 0.8333, 0.1667, 0.4191], ["Ga", 0.0, 0.5, 0.3773], ["Ga", 0.1667, 0.8333, 0.3773], ["Ga", 0.0, 0.0, 0.3773], ["Ga", 0.1667, 0.3333, 0.3773], ["Ga", 0.3333, 0.6667, 0.3773], ["Ga", 0.3333, 0.1667, 0.3773], ["Ga", 0.5, 0.5, 0.3773], ["Ga", 0.6667, 0.8333, 0.3773], ["Ga", 0.5, 0.0, 0.3773], ["Ga", 0.6667, 0.3333, 0.3773], ["Ga", 0.8333, 0.6667, 0.3773], ["Ga", 0.8333, 0.1667, 0.3773], ["N", 0.1667, 0.6667, 0.3636], ["N", 0.3333, 1.0, 0.3636], ["N", 0.1667, 0.1667, 0.3636], ["N", 0.3333, 0.5, 0.3636], ["N", 0.5, 0.8333, 0.3636], ["N", 0.5, 0.3333, 0.3636], ["N", 0.6667, 0.6667, 0.3636], ["N", 0.8333, 1.0, 0.3636], ["N", 0.6667, 0.1667, 0.3636], ["N", 0.8333, 0.5, 0.3636], ["N", 0.0, 0.8333, 0.3636], ["N", 1.0, 0.3333, 0.3636], ["H", 0.3333, 1.0, 0.3418], ["H", 0.1667, 0.1667, 0.3418], ["H", 0.3333, 0.5, 0.3418], ["H", 0.5, 0.8333, 0.3418], ["H", 0.6667, 0.6667, 0.3418], ["H", 0.6667, 0.1667, 0.3418], ["H", 0.8333, 0.5, 0.3418], ["H", 0.0, 0.8333, 0.3418], ["H", 1.0, 0.3333, 0.3418], ["Ga", 0.0102, 0.5028, 0.0001], ["Ga", 0.1734, 0.8346, 0.0002], ["Ga", 0.0047, 0.9989, 0.0], ["Ga", 0.1839, 0.3416, 0.9979], ["Ga", 0.3443, 0.6687, 0.9979], ["Ga", 0.3417, 0.1656, 0.9976], ["Ga", 0.5102, 0.5064, 0.0011], ["Ga", 0.6695, 0.8404, 0.0002], ["Ga", 0.4999, 0.9947, 0.0011], ["Ga", 0.6722, 0.3323, 0.0009], ["Ga", 0.8411, 0.6669, 0.9985], ["Ga", 0.8413, 0.1671, 0.0089], ["N", 0.176, 0.6677, 0.0128], ["N", 0.3379, 0.0017, 0.0146], ["N", 0.1748, 0.1695, 0.0119], ["N", 0.3418, 0.5047, 0.0145], ["N", 0.502, 0.8323, 0.015], ["N", 0.5059, 0.3338, 0.013], ["N", 0.68, 0.6761, 0.0129], ["N", 0.8391, 0.0001, 0.0154], ["N", 0.6703, 0.1639, 0.0139], ["N", 0.8398, 0.5011, 0.0138], ["N", 0.0047, 0.8309, 0.0133], ["N", 0.0106, 0.3353, 0.013], ["Ga", 0.1692, 0.6677, 0.0548], ["Ga", 0.3334, 0.0007, 0.0556], ["Ga", 0.1685, 0.1676, 0.0543], ["Ga", 0.3344, 0.5013, 0.0554], ["Ga", 0.4994, 0.8322, 0.0558], ["Ga", 0.4996, 0.3328, 0.055], ["Ga", 0.669, 0.6681, 0.055], ["Ga", 0.8337, 0.9974, 0.0569], ["Ga", 0.6648, 0.166, 0.0565], ["Ga", 0.8343, 0.501, 0.0553], ["Ga", 0.0004, 0.8323, 0.0551], ["Ga", 0.0043, 0.3363, 0.0561], ["N", 0.0, 0.5, 0.0691], ["N", 0.1667, 0.8333, 0.0691], ["N", 0.0, 0.0, 0.0691], ["N", 0.1667, 0.3333, 0.0691], ["N", 0.3333, 0.6667, 0.0691], ["N", 0.3333, 0.1667, 0.0691], ["N", 0.5, 0.5, 0.0691], ["N", 0.6667, 0.8333, 0.0691], ["N", 0.5, 0.0, 0.0691], ["N", 0.6667, 0.3333, 0.0691], ["N", 0.8333, 0.6667, 0.0691], ["N", 0.8333, 0.1667, 0.0691], ["Ga", 0.0, 0.5, 0.1109], ["Ga", 0.1667, 0.8333, 0.1109], ["Ga", 0.0, 0.0, 0.1109], ["Ga", 0.1667, 0.3333, 0.1109], ["Ga", 0.3333, 0.6667, 0.1109], ["Ga", 0.3333, 0.1667, 0.1109], ["Ga", 0.5, 0.5, 0.1109], ["Ga", 0.6667, 0.8333, 0.1109], ["Ga", 0.5, 0.0, 0.1109], ["Ga", 0.6667, 0.3333, 0.1109], ["Ga", 0.8333, 0.6667, 0.1109], ["Ga", 0.8333, 0.1667, 0.1109], ["N", 0.1667, 0.6667, 0.1246], ["N", 0.3333, 1.0, 0.1246], ["N", 0.1667, 0.1667, 0.1246], ["N", 0.3333, 0.5, 0.1246], ["N", 0.5, 0.8333, 0.1246], ["N", 0.5, 0.3333, 0.1246], ["N", 0.6667, 0.6667, 0.1246], ["N", 0.8333, 1.0, 0.1246], ["N", 0.6667, 0.1667, 0.1246], ["N", 0.8333, 0.5, 0.1246], ["N", 0.0, 0.8333, 0.1246], ["N", 1.0, 0.3333, 0.1246], ["Ga", 0.1667, 0.6667, 0.1664], ["Ga", 0.3333, 1.0, 0.1664], ["Ga", 0.1667, 0.1667, 0.1664], ["Ga", 0.3333, 0.5, 0.1664], ["Ga", 0.5, 0.8333, 0.1664], ["Ga", 0.5, 0.3333, 0.1664], ["Ga", 0.6667, 0.6667, 0.1664], ["Ga", 0.8333, 1.0, 0.1664], ["Ga", 0.6667, 0.1667, 0.1664], ["Ga", 0.8333, 0.5, 0.1664], ["Ga", 0.0, 0.8333, 0.1664], ["Ga", 1.0, 0.3333, 0.1664], ["N", 0.0, 0.5, 0.18], ["N", 0.1667, 0.8333, 0.18], ["N", 0.0, 0.0, 0.18], ["N", 0.1667, 0.3333, 0.18], ["N", 0.3333, 0.6667, 0.18], ["N", 0.3333, 0.1667, 0.18], ["N", 0.5, 0.5, 0.18], ["N", 0.6667, 0.8333, 0.18], ["N", 0.5, 0.0, 0.18], ["N", 0.6667, 0.3333, 0.18], ["N", 0.8333, 0.6667, 0.18], ["N", 0.8333, 0.1667, 0.18], ["Ga", 0.0, 0.5, 0.2218], ["Ga", 0.1667, 0.8333, 0.2218], ["Ga", 0.0, 0.0, 0.2218], ["Ga", 0.1667, 0.3333, 0.2218], ["Ga", 0.3333, 0.6667, 0.2218], ["Ga", 0.3333, 0.1667, 0.2218], ["Ga", 0.5, 0.5, 0.2218], ["Ga", 0.6667, 0.8333, 0.2218], ["Ga", 0.5, 0.0, 0.2218], ["Ga", 0.6667, 0.3333, 0.2218], ["Ga", 0.8333, 0.6667, 0.2218], ["Ga", 0.8333, 0.1667, 0.2218], ["N", 0.1667, 0.6667, 0.2355], ["N", 0.3333, 1.0, 0.2355], ["N", 0.1667, 0.1667, 0.2355], ["N", 0.3333, 0.5, 0.2355], ["N", 0.5, 0.8333, 0.2355], ["N", 0.5, 0.3333, 0.2355], ["N", 0.6667, 0.6667, 0.2355], ["N", 0.8333, 1.0, 0.2355], ["N", 0.6667, 0.1667, 0.2355], ["N", 0.8333, 0.5, 0.2355], ["N", 0.0, 0.8333, 0.2355], ["N", 1.0, 0.3333, 0.2355], ["H", 0.3333, 1.0, 0.2573], ["H", 0.1667, 0.1667, 0.2573], ["H", 0.3333, 0.5, 0.2573], ["H", 0.5, 0.8333, 0.2573], ["H", 0.6667, 0.6667, 0.2573], ["H", 0.6667, 0.1667, 0.2573], ["H", 0.8333, 0.5, 0.2573], ["H", 0.0, 0.8333, 0.2573], ["H", 1.0, 0.3333, 0.2573], ["Sr", 0.7115, 0.138, 0.9365], ["Sr", 0.7957, 0.8356, 0.9339], ["Sr", 0.1204, 0.1786, 0.6772], ["Be", 0.7661, 0.2303, 0.7946], ["Be", 0.5451, 0.2031, 0.7603], ["O", 0.3798, 0.6408, 0.6373], ["Be", 0.225, 0.9996, 0.6543], ["Be", 0.1629, 0.8484, 0.9311], ["O", 0.6594, 0.7756, 0.7849], ["Be", 0.3503, 0.9844, 0.7574], ["Sr", 0.27, 0.2135, 0.7628], ["Be", 0.9075, 0.6529, 0.9254], ["O", 0.411, 0.1137, 0.783], ["O", 0.0972, 0.2637, 0.7292], ["Be", 0.5646, 0.7612, 0.7588], ["Be", 0.5283, 0.985, 0.6622], ["O", 0.6592, 0.261, 0.8963], ["O", 0.5343, 0.4426, 0.7866], ["Be", 0.829, 0.7082, 0.7309], ["O", 0.5328, 0.8834, 0.9138], ["O", 0.4029, 0.3031, 0.6866], ["O", 0.1951, 0.2798, 0.8864], ["O", 0.0231, 0.7995, 0.9171], ["Be", 0.3543, 0.9995, 0.9517], ["O", 0.8177, 0.1825, 0.7261], ["Be", 0.5908, 0.4701, 0.7541], ["O", 0.2043, 0.8602, 0.9619], ["O", 0.2261, 0.3813, 0.9595], ["Be", 0.7839, 0.47, 0.6523], ["Be", 0.5091, 0.8443, 0.949], ["Be", 0.1727, 0.7603, 0.7938], ["Sr", 0.4861, 0.673, 0.8757], ["O", 0.9532, 0.9844, 0.6406], ["O", 0.1431, 0.5276, 0.7425], ["Be", 0.3483, 0.3707, 0.8969], ["Be", 0.3776, 0.8375, 0.9068], ["O", 0.9008, 0.1439, 0.8619], ["Sr", 0.4535, 0.1151, 0.7014], ["Sr", 0.4804, 0.9246, 0.798], ["O", 0.6856, 0.321, 0.6389], ["O", 0.4298, 0.4334, 0.637], ["Sr", 0.1192, 0.9445, 0.8257], ["Be", 0.2417, 0.795, 0.6635], ["Sr", 0.8579, 0.9918, 0.7484], ["Be", 0.1363, 0.9341, 0.717], ["Be", 0.8233, 0.5969, 0.8685], ["O", 0.4015, 0.4971, 0.9152], ["O", 0.659, 0.8903, 0.9631], ["O", 0.031, 0.765, 0.7877], ["O", 0.8875, 0.8998, 0.8848], ["O", 0.2805, 0.7045, 0.892], ["O", 0.1579, 0.354, 0.6387], ["Sr", 0.8805, 0.4606, 0.7333], ["Be", 0.8148, 0.4012, 0.888], ["O", 0.2856, 0.4921, 0.8483], ["O", 0.7615, 0.094, 0.7814], ["O", 0.5481, 0.0443, 0.6328], ["Be", 0.5282, 0.7281, 0.6527], ["Be", 0.2427, 0.1746, 0.8712], ["Sr", 0.1544, 0.5091, 0.9245], ["Be", 0.8094, 0.9693, 0.652], ["Be", 0.5888, 0.6308, 0.706], ["Be", 0.9763, 0.3165, 0.6496], ["O", 0.2601, 0.0155, 0.7358], ["O", 0.523, 0.5314, 0.9631], ["Be", 0.7009, 0.1387, 0.7526], ["O", 0.253, 0.8365, 0.8225], ["Be", 0.848, 0.4804, 0.9589], ["O", 0.9663, 0.7504, 0.8608], ["O", 0.9922, 0.4978, 0.961], ["O", 0.4827, 0.9799, 0.9616], ["Sr", 0.3998, 0.5499, 0.8025], ["Sr", 0.9685, 0.1395, 0.8127], ["Be", 0.9718, 0.2592, 0.7145], ["Be", 0.8232, 0.3536, 0.8325], ["O", 0.9576, 0.2736, 0.6826], ["O", 0.6241, 0.8413, 0.731], ["O", 0.1655, 0.6012, 0.7964], ["O", 0.7996, 0.9848, 0.6859], ["O", 0.5397, 0.7054, 0.6843], ["O", 0.4342, 0.0771, 0.8676], ["Be", 0.513, 0.2121, 0.8849], ["O", 0.8375, 0.1772, 0.6359], ["Be", 0.3153, 0.4778, 0.6405], ["Be", 0.2301, 0.3419, 0.8539], ["O", 0.312, 0.9381, 0.9158], ["Sr", 0.9314, 0.7694, 0.6707], ["Be", 0.0071, 0.5451, 0.6687], ["O", 0.1397, 0.6678, 0.6797], ["Be", 0.2469, 0.6552, 0.7662], ["O", 0.9302, 0.3591, 0.8095], ["O", 0.5079, 0.514, 0.7272], ["O", 0.9774, 0.9845, 0.9624], ["Be", 0.9381, 0.2392, 0.8891], ["Be", 0.8309, 0.7931, 0.8565], ["Be", 0.0775, 0.4424, 0.7954], ["O", 0.3899, 0.8873, 0.6757], ["Sr", 0.3508, 0.7148, 0.7131], ["O", 0.7117, 0.3387, 0.9622], ["O", 0.7104, 0.2806, 0.7683], ["O", 0.7044, 0.6355, 0.8602], ["O", 0.2743, 0.8189, 0.7649], ["O", 0.0524, 0.012, 0.778], ["O", 0.8388, 0.6229, 0.9572], ["O", 0.6877, 0.2146, 0.8252], ["O", 0.6639, 0.8473, 0.6381], ["Be", 0.6844, 0.84, 0.7008], ["Be", 0.304, 0.0015, 0.8861], ["O", 0.6528, 0.1129, 0.678], ["O", 0.5289, 0.0572, 0.7457], ["Be", 0.3918, 0.5241, 0.9493], ["O", 0.908, 0.1217, 0.9129], ["O", 0.314, 0.1497, 0.6405], ["Sr", 0.7836, 0.6383, 0.8019], ["O", 0.2408, 0.2192, 0.8385], ["Be", 0.4749, 0.3748, 0.7141], ["O", 0.1608, 0.9789, 0.6847], ["Sr", 0.6386, 0.0464, 0.8632], ["Sr", 0.5844, 0.4105, 0.93], ["O", 0.1484, 0.3589, 0.7828], ["O", 0.7603, 0.5814, 0.7502], ["O", 0.406, 0.6873, 0.7642], ["Sr", 0.4963, 0.2673, 0.8232], ["O", 0.7962, 0.601, 0.6365], ["O", 0.1855, 0.8593, 0.6392], ["Sr", 0.1314, 0.6245, 0.8501], ["O", 0.84, 0.8706, 0.8274], ["Be", 0.9049, 0.0443, 0.8846], ["O", 0.8636, 0.5099, 0.6816], ["O", 0.9889, 0.4633, 0.6397], ["O", 0.3562, 0.1444, 0.9585], ["O", 0.5787, 0.8372, 0.8349], ["O", 0.8279, 0.4628, 0.8533], ["O", 0.418, 0.2812, 0.8885], ["Be", 0.1375, 0.39, 0.7504], ["Be", 0.6904, 0.1788, 0.646], ["Be", 0.6931, 0.8358, 0.816], ["Sr", 0.1489, 0.1536, 0.9346], ["Be", 0.4051, 0.3028, 0.6543], ["O", 0.9894, 0.8346, 0.7325], ["O", 0.8228, 0.5421, 0.9034], ["O", 0.5207, 0.3057, 0.7377], ["O", 0.7507, 0.7282, 0.7059], ["Be", 0.0178, 0.8641, 0.8859], ["O", 0.1719, 0.0146, 0.881], ["Be", 0.0427, 0.8751, 0.7661], ["O", 0.9418, 0.3746, 0.8946], ["O", 0.3816, 0.6772, 0.9582], ["Be", 0.786, 0.1258, 0.6922]]}, "structure_after_r2scan": {"lattice_angstrom": [[9.567, 5.524, 0.0], [-9.567, 5.524, 0.0], [0.0, 0.0, 46.833]], "sites_fractional": [["Ga", 0.9962, 0.4941, 0.6005], ["Ga", 0.1634, 0.8343, 0.5999], ["Ga", 0.9883, 0.9971, 0.6017], ["Ga", 0.1624, 0.3304, 0.5993], ["Ga", 0.3364, 0.6648, 0.5984], ["Ga", 0.3284, 0.1623, 0.5999], ["Ga", 0.4965, 0.4926, 0.5987], ["Ga", 0.6631, 0.8333, 0.5981], ["Ga", 0.4988, 0.0007, 0.5959], ["Ga", 0.6667, 0.3309, 0.5987], ["Ga", 0.8246, 0.6556, 0.5989], ["Ga", 0.8282, 0.1642, 0.5967], ["N", 0.1652, 0.6652, 0.5879], ["N", 0.3283, 0.9982, 0.5851], ["N", 0.1603, 0.1612, 0.5868], ["N", 0.3304, 0.4954, 0.5845], ["N", 0.4967, 0.832, 0.5843], ["N", 0.4971, 0.327, 0.5858], ["N", 0.6603, 0.6631, 0.5857], ["N", 0.8287, 0.998, 0.5844], ["N", 0.6657, 0.1676, 0.5831], ["N", 0.8338, 0.4954, 0.5845], ["N", 0.9932, 0.8305, 0.5872], ["N", 0.9983, 0.3312, 0.5852], ["Ga", 0.1662, 0.6663, 0.5447], ["Ga", 0.3323, 0.0001, 0.5436], ["Ga", 0.1654, 0.1658, 0.5446], ["Ga", 0.3329, 0.4991, 0.5435], ["Ga", 0.4998, 0.833, 0.5431], ["Ga", 0.4997, 0.3322, 0.5439], ["Ga", 0.6657, 0.6661, 0.5439], ["Ga", 0.8333, 0.9998, 0.5434], ["Ga", 0.6672, 0.1677, 0.5426], ["Ga", 0.8337, 0.4992, 0.5435], ["Ga", 0.9988, 0.8334, 0.5447], ["Ga", 0.0003, 0.3337, 0.5437], ["N", 0.0, 0.5, 0.53], ["N", 0.1667, 0.8333, 0.53], ["N", 0.0, 0.0, 0.53], ["N", 0.1667, 0.3333, 0.53], ["N", 0.3333, 0.6667, 0.53], ["N", 0.3333, 0.1667, 0.53], ["N", 0.5, 0.5, 0.53], ["N", 0.6667, 0.8333, 0.53], ["N", 0.5, 0.0, 0.53], ["N", 0.6667, 0.3333, 0.53], ["N", 0.8333, 0.6667, 0.53], ["N", 0.8333, 0.1667, 0.53], ["Ga", 0.0, 0.5, 0.4882], ["Ga", 0.1667, 0.8333, 0.4882], ["Ga", 0.0, 0.0, 0.4882], ["Ga", 0.1667, 0.3333, 0.4882], ["Ga", 0.3333, 0.6667, 0.4882], ["Ga", 0.3333, 0.1667, 0.4882], ["Ga", 0.5, 0.5, 0.4882], ["Ga", 0.6667, 0.8333, 0.4882], ["Ga", 0.5, 0.0, 0.4882], ["Ga", 0.6667, 0.3333, 0.4882], ["Ga", 0.8333, 0.6667, 0.4882], ["Ga", 0.8333, 0.1667, 0.4882], ["N", 0.1667, 0.6667, 0.4745], ["N", 0.3333, 1.0, 0.4745], ["N", 0.1667, 0.1667, 0.4745], ["N", 0.3333, 0.5, 0.4745], ["N", 0.5, 0.8333, 0.4745], ["N", 0.5, 0.3333, 0.4745], ["N", 0.6667, 0.6667, 0.4745], ["N", 0.8333, 1.0, 0.4745], ["N", 0.6667, 0.1667, 0.4745], ["N", 0.8333, 0.5, 0.4745], ["N", 0.0, 0.8333, 0.4745], ["N", 1.0, 0.3333, 0.4745], ["Ga", 0.1667, 0.6667, 0.4327], ["Ga", 0.3333, 1.0, 0.4327], ["Ga", 0.1667, 0.1667, 0.4327], ["Ga", 0.3333, 0.5, 0.4327], ["Ga", 0.5, 0.8333, 0.4327], ["Ga", 0.5, 0.3333, 0.4327], ["Ga", 0.6667, 0.6667, 0.4327], ["Ga", 0.8333, 1.0, 0.4327], ["Ga", 0.6667, 0.1667, 0.4327], ["Ga", 0.8333, 0.5, 0.4327], ["Ga", 0.0, 0.8333, 0.4327], ["Ga", 1.0, 0.3333, 0.4327], ["N", 0.0, 0.5, 0.4191], ["N", 0.1667, 0.8333, 0.4191], ["N", 0.0, 0.0, 0.4191], ["N", 0.1667, 0.3333, 0.4191], ["N", 0.3333, 0.6667, 0.4191], ["N", 0.3333, 0.1667, 0.4191], ["N", 0.5, 0.5, 0.4191], ["N", 0.6667, 0.8333, 0.4191], ["N", 0.5, 0.0, 0.4191], ["N", 0.6667, 0.3333, 0.4191], ["N", 0.8333, 0.6667, 0.4191], ["N", 0.8333, 0.1667, 0.4191], ["Ga", 0.0, 0.5, 0.3773], ["Ga", 0.1667, 0.8333, 0.3773], ["Ga", 0.0, 0.0, 0.3773], ["Ga", 0.1667, 0.3333, 0.3773], ["Ga", 0.3333, 0.6667, 0.3773], ["Ga", 0.3333, 0.1667, 0.3773], ["Ga", 0.5, 0.5, 0.3773], ["Ga", 0.6667, 0.8333, 0.3773], ["Ga", 0.5, 0.0, 0.3773], ["Ga", 0.6667, 0.3333, 0.3773], ["Ga", 0.8333, 0.6667, 0.3773], ["Ga", 0.8333, 0.1667, 0.3773], ["N", 0.1667, 0.6667, 0.3636], ["N", 0.3333, 1.0, 0.3636], ["N", 0.1667, 0.1667, 0.3636], ["N", 0.3333, 0.5, 0.3636], ["N", 0.5, 0.8333, 0.3636], ["N", 0.5, 0.3333, 0.3636], ["N", 0.6667, 0.6667, 0.3636], ["N", 0.8333, 1.0, 0.3636], ["N", 0.6667, 0.1667, 0.3636], ["N", 0.8333, 0.5, 0.3636], ["N", 0.0, 0.8333, 0.3636], ["N", 1.0, 0.3333, 0.3636], ["H", 0.3333, 1.0, 0.3418], ["H", 0.1667, 0.1667, 0.3418], ["H", 0.3333, 0.5, 0.3418], ["H", 0.5, 0.8333, 0.3418], ["H", 0.6667, 0.6667, 0.3418], ["H", 0.6667, 0.1667, 0.3418], ["H", 0.8333, 0.5, 0.3418], ["H", 0.0, 0.8333, 0.3418], ["H", 1.0, 0.3333, 0.3418], ["Ga", 0.0071, 0.5038, 0.9998], ["Ga", 0.1697, 0.8366, 0.0002], ["Ga", 0.9992, 0.9983, 0.9995], ["Ga", 0.1813, 0.3436, 0.9979], ["Ga", 0.3404, 0.67, 0.9981], ["Ga", 0.3384, 0.168, 0.9978], ["Ga", 0.5076, 0.5098, 0.0009], ["Ga", 0.6651, 0.8429, 0.9998], ["Ga", 0.4955, 0.9957, 0.001], ["Ga", 0.6695, 0.3343, 0.001], ["Ga", 0.8385, 0.6685, 0.9987], ["Ga", 0.8387, 0.1684, 0.0083], ["N", 0.1728, 0.6695, 0.0127], ["N", 0.3348, 0.0037, 0.0147], ["N", 0.1704, 0.1698, 0.0117], ["N", 0.3395, 0.5066, 0.0146], ["N", 0.4984, 0.8338, 0.0151], ["N", 0.5035, 0.3369, 0.013], ["N", 0.6775, 0.6786, 0.013], ["N", 0.8354, 0.0012, 0.0154], ["N", 0.6674, 0.1652, 0.0137], ["N", 0.8376, 0.5024, 0.014], ["N", 0.0019, 0.8326, 0.0135], ["N", 0.0082, 0.3367, 0.0131], ["Ga", 0.1688, 0.6679, 0.0547], ["Ga", 0.3329, 0.0008, 0.0555], ["Ga", 0.1678, 0.1675, 0.0541], ["Ga", 0.3341, 0.5015, 0.0554], ["Ga", 0.499, 0.8324, 0.0558], ["Ga", 0.4992, 0.3333, 0.0549], ["Ga", 0.6688, 0.6686, 0.0548], ["Ga", 0.8334, 0.9976, 0.0566], ["Ga", 0.6645, 0.166, 0.0562], ["Ga", 0.8342, 0.5013, 0.0553], ["Ga", 1.0, 0.8326, 0.0551], ["Ga", 0.004, 0.3363, 0.0559], ["N", 0.0, 0.5, 0.0691], ["N", 0.1667, 0.8333, 0.0691], ["N", 0.0, 0.0, 0.0691], ["N", 0.1667, 0.3333, 0.0691], ["N", 0.3333, 0.6667, 0.0691], ["N", 0.3333, 0.1667, 0.0691], ["N", 0.5, 0.5, 0.0691], ["N", 0.6667, 0.8333, 0.0691], ["N", 0.5, 0.0, 0.0691], ["N", 0.6667, 0.3333, 0.0691], ["N", 0.8333, 0.6667, 0.0691], ["N", 0.8333, 0.1667, 0.0691], ["Ga", 0.0, 0.5, 0.1109], ["Ga", 0.1667, 0.8333, 0.1109], ["Ga", 0.0, 0.0, 0.1109], ["Ga", 0.1667, 0.3333, 0.1109], ["Ga", 0.3333, 0.6667, 0.1109], ["Ga", 0.3333, 0.1667, 0.1109], ["Ga", 0.5, 0.5, 0.1109], ["Ga", 0.6667, 0.8333, 0.1109], ["Ga", 0.5, 0.0, 0.1109], ["Ga", 0.6667, 0.3333, 0.1109], ["Ga", 0.8333, 0.6667, 0.1109], ["Ga", 0.8333, 0.1667, 0.1109], ["N", 0.1667, 0.6667, 0.1246], ["N", 0.3333, 1.0, 0.1246], ["N", 0.1667, 0.1667, 0.1246], ["N", 0.3333, 0.5, 0.1246], ["N", 0.5, 0.8333, 0.1246], ["N", 0.5, 0.3333, 0.1246], ["N", 0.6667, 0.6667, 0.1246], ["N", 0.8333, 1.0, 0.1246], ["N", 0.6667, 0.1667, 0.1246], ["N", 0.8333, 0.5, 0.1246], ["N", 0.0, 0.8333, 0.1246], ["N", 1.0, 0.3333, 0.1246], ["Ga", 0.1667, 0.6667, 0.1664], ["Ga", 0.3333, 1.0, 0.1664], ["Ga", 0.1667, 0.1667, 0.1664], ["Ga", 0.3333, 0.5, 0.1664], ["Ga", 0.5, 0.8333, 0.1664], ["Ga", 0.5, 0.3333, 0.1664], ["Ga", 0.6667, 0.6667, 0.1664], ["Ga", 0.8333, 1.0, 0.1664], ["Ga", 0.6667, 0.1667, 0.1664], ["Ga", 0.8333, 0.5, 0.1664], ["Ga", 0.0, 0.8333, 0.1664], ["Ga", 1.0, 0.3333, 0.1664], ["N", 0.0, 0.5, 0.18], ["N", 0.1667, 0.8333, 0.18], ["N", 0.0, 0.0, 0.18], ["N", 0.1667, 0.3333, 0.18], ["N", 0.3333, 0.6667, 0.18], ["N", 0.3333, 0.1667, 0.18], ["N", 0.5, 0.5, 0.18], ["N", 0.6667, 0.8333, 0.18], ["N", 0.5, 0.0, 0.18], ["N", 0.6667, 0.3333, 0.18], ["N", 0.8333, 0.6667, 0.18], ["N", 0.8333, 0.1667, 0.18], ["Ga", 0.0, 0.5, 0.2218], ["Ga", 0.1667, 0.8333, 0.2218], ["Ga", 0.0, 0.0, 0.2218], ["Ga", 0.1667, 0.3333, 0.2218], ["Ga", 0.3333, 0.6667, 0.2218], ["Ga", 0.3333, 0.1667, 0.2218], ["Ga", 0.5, 0.5, 0.2218], ["Ga", 0.6667, 0.8333, 0.2218], ["Ga", 0.5, 0.0, 0.2218], ["Ga", 0.6667, 0.3333, 0.2218], ["Ga", 0.8333, 0.6667, 0.2218], ["Ga", 0.8333, 0.1667, 0.2218], ["N", 0.1667, 0.6667, 0.2355], ["N", 0.3333, 1.0, 0.2355], ["N", 0.1667, 0.1667, 0.2355], ["N", 0.3333, 0.5, 0.2355], ["N", 0.5, 0.8333, 0.2355], ["N", 0.5, 0.3333, 0.2355], ["N", 0.6667, 0.6667, 0.2355], ["N", 0.8333, 1.0, 0.2355], ["N", 0.6667, 0.1667, 0.2355], ["N", 0.8333, 0.5, 0.2355], ["N", 0.0, 0.8333, 0.2355], ["N", 1.0, 0.3333, 0.2355], ["H", 0.3333, 1.0, 0.2573], ["H", 0.1667, 0.1667, 0.2573], ["H", 0.3333, 0.5, 0.2573], ["H", 0.5, 0.8333, 0.2573], ["H", 0.6667, 0.6667, 0.2573], ["H", 0.6667, 0.1667, 0.2573], ["H", 0.8333, 0.5, 0.2573], ["H", 0.0, 0.8333, 0.2573], ["H", 1.0, 0.3333, 0.2573], ["Sr", 0.6943, 0.139, 0.936], ["Sr", 0.7719, 0.8204, 0.9345], ["Sr", 0.108, 0.1925, 0.6779], ["Be", 0.7457, 0.2455, 0.7952], ["Be", 0.5246, 0.2169, 0.7606], ["O", 0.3823, 0.6478, 0.6364], ["Be", 0.2101, 0.0068, 0.6547], ["Be", 0.1488, 0.8534, 0.9312], ["O", 0.6402, 0.7909, 0.7852], ["Be", 0.3239, 0.999, 0.7584], ["Sr", 0.2485, 0.2301, 0.7637], ["Be", 0.8945, 0.6573, 0.9258], ["O", 0.3891, 0.1284, 0.7833], ["O", 0.0775, 0.2784, 0.7297], ["Be", 0.5449, 0.7748, 0.759], ["Be", 0.506, 0.9892, 0.6636], ["O", 0.6402, 0.2674, 0.8961], ["O", 0.5065, 0.4555, 0.7864], ["Be", 0.8097, 0.7213, 0.7313], ["O", 0.5137, 0.8854, 0.9141], ["O", 0.3814, 0.3113, 0.6866], ["O", 0.1821, 0.2952, 0.8879], ["O", 0.0084, 0.804, 0.9173], ["Be", 0.3428, 0.0035, 0.9519], ["O", 0.7958, 0.1912, 0.7267], ["Be", 0.5674, 0.4826, 0.7542], ["O", 0.1919, 0.8669, 0.962], ["O", 0.2225, 0.3837, 0.9598], ["Be", 0.77, 0.4711, 0.6522], ["Be", 0.4959, 0.8464, 0.9491], ["Be", 0.1496, 0.7738, 0.7947], ["Sr", 0.4665, 0.6838, 0.8757], ["O", 0.9487, 0.998, 0.6405], ["O", 0.1215, 0.5417, 0.7428], ["Be", 0.3369, 0.3821, 0.8977], ["Be", 0.3587, 0.8434, 0.9076], ["O", 0.8762, 0.1504, 0.8635], ["Sr", 0.4322, 0.1235, 0.7025], ["Sr", 0.4573, 0.9378, 0.7978], ["O", 0.6776, 0.3209, 0.6384], ["O", 0.446, 0.4475, 0.6372], ["Sr", 0.0943, 0.9562, 0.8266], ["Be", 0.2234, 0.8019, 0.6641], ["Sr", 0.8364, 0.0041, 0.75], ["Be", 0.1157, 0.9466, 0.7175], ["Be", 0.8002, 0.6077, 0.8695], ["O", 0.3949, 0.5103, 0.9156], ["O", 0.648, 0.8936, 0.9632], ["O", 0.0066, 0.7766, 0.7886], ["O", 0.8689, 0.9108, 0.8869], ["O", 0.2567, 0.7105, 0.8935], ["O", 0.1781, 0.3625, 0.6387], ["Sr", 0.8599, 0.4753, 0.7345], ["Be", 0.7945, 0.4114, 0.888], ["O", 0.2616, 0.5022, 0.849], ["O", 0.7418, 0.1094, 0.7823], ["O", 0.5324, 0.0375, 0.6332], ["Be", 0.5267, 0.7393, 0.652], ["Be", 0.224, 0.1851, 0.8723], ["Sr", 0.1428, 0.5045, 0.9233], ["Be", 0.8022, 0.9864, 0.6514], ["Be", 0.5727, 0.6431, 0.706], ["Be", 0.93, 0.3095, 0.6516], ["O", 0.2378, 0.0331, 0.7365], ["O", 0.5197, 0.5417, 0.9631], ["Be", 0.6805, 0.153, 0.7533], ["O", 0.2291, 0.8493, 0.8235], ["Be", 0.8423, 0.4815, 0.9591], ["O", 0.9436, 0.7618, 0.8615], ["O", 0.9854, 0.4957, 0.961], ["O", 0.4689, 0.9794, 0.9619], ["Sr", 0.3765, 0.5668, 0.803], ["Sr", 0.9488, 0.156, 0.814], ["Be", 0.9499, 0.2693, 0.7152], ["Be", 0.8003, 0.368, 0.8329], ["O", 0.9354, 0.2794, 0.6832], ["O", 0.6079, 0.8486, 0.7307], ["O", 0.1446, 0.6164, 0.7967], ["O", 0.7843, 0.9956, 0.6858], ["O", 0.5274, 0.7191, 0.6838], ["O", 0.413, 0.0849, 0.8674], ["Be", 0.4938, 0.2192, 0.8846], ["O", 0.8177, 0.1677, 0.6366], ["Be", 0.3284, 0.4878, 0.6406], ["Be", 0.2102, 0.3533, 0.8553], ["O", 0.298, 0.9478, 0.9161], ["Sr", 0.9135, 0.7758, 0.6703], ["Be", 0.9923, 0.5446, 0.6688], ["O", 0.1253, 0.6685, 0.6787], ["Be", 0.2249, 0.6723, 0.7662], ["O", 0.909, 0.3742, 0.8103], ["O", 0.4842, 0.5256, 0.7264], ["O", 0.9619, 0.9795, 0.9622], ["Be", 0.9192, 0.2516, 0.8897], ["Be", 0.8097, 0.8051, 0.8579], ["Be", 0.0563, 0.4579, 0.796], ["O", 0.3682, 0.8964, 0.6774], ["Sr", 0.3316, 0.7124, 0.7122], ["O", 0.7045, 0.3413, 0.9622], ["O", 0.6908, 0.2959, 0.7687], ["O", 0.6822, 0.6485, 0.862], ["O", 0.2497, 0.8348, 0.7657], ["O", 0.032, 0.0258, 0.779], ["O", 0.8347, 0.6241, 0.9581], ["O", 0.6653, 0.229, 0.8254], ["O", 0.6642, 0.8527, 0.6375], ["Be", 0.6713, 0.8509, 0.7005], ["Be", 0.2849, 0.0096, 0.8864], ["O", 0.6317, 0.1189, 0.6785], ["O", 0.5104, 0.0725, 0.7464], ["Be", 0.3852, 0.5324, 0.9496], ["O", 0.9022, 0.1434, 0.9144], ["O", 0.3091, 0.1557, 0.6408], ["Sr", 0.7597, 0.6515, 0.8021], ["O", 0.2174, 0.2288, 0.8399], ["Be", 0.4539, 0.3858, 0.7141], ["O", 0.1432, 0.9852, 0.6848], ["Sr", 0.6172, 0.0561, 0.8623], ["Sr", 0.5664, 0.4053, 0.9311], ["O", 0.1258, 0.3735, 0.7833], ["O", 0.7366, 0.5943, 0.7506], ["O", 0.3856, 0.7053, 0.7641], ["Sr", 0.4726, 0.2803, 0.8232], ["O", 0.7912, 0.6033, 0.6359], ["O", 0.1712, 0.866, 0.6393], ["Sr", 0.107, 0.6369, 0.8511], ["O", 0.8166, 0.8829, 0.8289], ["Be", 0.8861, 0.0557, 0.8868], ["O", 0.8482, 0.5098, 0.6815], ["O", 0.9749, 0.4589, 0.6398], ["O", 0.3515, 0.1511, 0.9587], ["O", 0.5529, 0.8457, 0.8347], ["O", 0.8051, 0.4752, 0.8541], ["O", 0.3998, 0.2881, 0.8891], ["Be", 0.1158, 0.4044, 0.751], ["Be", 0.6686, 0.174, 0.646], ["Be", 0.6713, 0.8486, 0.8166], ["Sr", 0.133, 0.1531, 0.9345], ["Be", 0.3951, 0.3099, 0.6544], ["O", 0.9692, 0.8467, 0.7333], ["O", 0.7997, 0.5505, 0.9042], ["O", 0.5018, 0.3202, 0.7378], ["O", 0.7348, 0.7363, 0.7051], ["Be", 0.9986, 0.8734, 0.887], ["O", 0.153, 0.0249, 0.8824], ["Be", 0.0221, 0.8884, 0.767], ["O", 0.9238, 0.3882, 0.8943], ["O", 0.3727, 0.6796, 0.9586], ["Be", 0.7627, 0.1295, 0.6935]]}, "definitions": "The barrier for holes is the channel's valence edge less the insulator's, and that for electrons is the insulator's conduction edge less the channel's. By our own rule, the glass's valence edge passes over one filled level for every 20 anions, which in oxides usually puts it 0.2 to 0.7 eV under the highest, and with nitrogen can put it further. Its conduction edge passes over up to as many empty levels that are spread over fewer than ten atoms.", "run_times": ["r²SCAN and HSE06 on the channel's crystal (4 atoms): 11 s on 16 vCPUs (Intel Xeon).", "melt, quench and vibrations of the glass with PET-MAD, 6 runs (132 atoms): 1,200 to 2,584 s each on 4 vCPUs (AMD EPYC, Intel Xeon).", "r²SCAN relaxation of the glass in the DFT code, 6 runs (132 atoms): 157 to 358 s each on 16 vCPUs (AMD EPYC, Intel Xeon).", "levels of the glass in the DFT code, once with HSE06 and twice with dielectric-dependent PBE0, 6 runs (132 atoms): 187 to 289 s each on 16 vCPUs (AMD EPYC, Intel Xeon).", "melt and quench of the insulator on the channel with PET-MAD, 10 runs (317 atoms): 749 to 1,668 s each on 16 vCPUs (AMD EPYC, Intel Xeon).", "r²SCAN relaxation of the stack in the DFT code, 10 runs (407 atoms): 476 to 1,625 s each on 16 vCPUs (AMD EPYC, Intel Xeon)."]}